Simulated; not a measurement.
{"formula": "Fe2Pd3Ag", "space_group": "P4/mmm", "property": "magnetic ground state among collinear orders", "method": {"name": "r²SCAN", "program": "dft", "known_error": "On metals of V to Ni other than oxides and halides in our tests, it told rightly whether a magnet has a net moment or is an antiferromagnet in 82 of 96, made strong magnets' net moments 14% too large on average, and gave moments to 13 of 22 that have no magnetic order. Its competing phases and elements may have used any of our builds. Put on one zero, their energies agreed within 0.13 meV per atom in nine of ten, but about one magnetic run in fifty ended in another state."}, "notes": ["The moments are spins alone, and a site's is that within a sphere whose radius is about 0.4 of its atom's shortest bond.", "A label such as Pd1 counts that element's sites, in the structure's order.", "Moments that are too large can reverse the polarisation's sign, as they do in iron.", "r²SCAN puts the magnetic metals Cr, Fe and Co too low in energy beside many of their compounds, so one that has been made can seem unstable, most of all where that element is among its competing phases.", "In our tests r²SCAN made most magnetic metals' net moments too large, a few by over half. A weak moment can be several times too large, and even a large one may not be real."], "caution": "Some of these results are doubtful; see the notes after them.", "values": {"magnetic_order": "ferromagnetic", "kind_of_order_is_decided_in_this_method": true, "net_moment_μB_per_formula_unit": 7.26, "magnetisation_T": 0.97, "site_moments_μB": {"Fe": 3.32, "Pd1": 0.38, "Pd2": 0.26}, "spin_polarisation_at_fermi_level_percent": -66, "list_of_orders": [{"order": "parallel spins", "energy_meV_per_magnetic_atom": 0}, {"order": "spins opposed in none of the Fe–Fe pairs at 2.76 Å, none at 3.65 Å and all at 7.73 Å", "energy_meV_per_magnetic_atom": 7.5}, {"order": "spins opposed in none of the Fe–Fe pairs at 2.76 Å, all at 3.65 Å and none at 7.73 Å", "energy_meV_per_magnetic_atom": 40}, {"order": "spins opposed in none of the Fe–Fe pairs at 2.76 Å, all at 3.65 Å and all at 7.73 Å", "energy_meV_per_magnetic_atom": 41}, {"order": "spins opposed in all of the Fe–Fe pairs at 2.76 Å, all at 3.65 Å and none at 7.73 Å", "energy_meV_per_magnetic_atom": 110}]}, "structure": {"cell": {"a": 2.768, "c": 11.35}, "sites": [["Fe", "2g", 0, 0, 0.1605], ["Pd", "1c", 0.5, 0.5, 0], ["Pd", "2h", 0.5, 0.5, 0.3148], ["Ag", "1b", 0, 0, 0.5]], "relaxed_in": "r²SCAN", "starting_structure": "a calculated one from the Alexandria database"}, "ground_state": {"method": "r²SCAN", "program": "dft", "energy_above_hull_meV_per_atom": 15}, "notes_on_the_results": {"notes": ["By their coarse meshes of k-points, the list's energies can be several meV off.", "The polarisation is averaged over about 0.1 eV, and is negative since it favours the minority spin.", "This is the lowest state found from 16 collinear starts. The list's distances and energies, per Fe, are from rougher runs with fewer k-points, on the structure relaxed from parallel spins. With the two compared states relaxed and with the full k-points, the best other state lies 6.0 meV per Fe higher. The list leaves out further states, from +79 up."]}}